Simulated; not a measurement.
{"formula": "Zr6TaZn5", "space_group": "Immm", "property": "relaxed structure and formation energy", "method": {"name": "r²SCAN", "program": "dft", "known_error": "On alloys and other crystals with few anions or none in our tests, it missed measured formation enthalpies by 0.05 eV per atom and volumes by 1.5% on average. Its competing phases and elements may have used any of our builds. Put on one zero, their energies agreed within 0.13 meV per atom in nine of ten, but about one magnetic run in fifty ended in another state."}, "notes": ["A learned potential took the relaxation's first steps, and DFT finished it. No distortion of lower symmetry was looked for, except any that an order of spins or orbitals brings, so the crystal may be unstable against one.", "The values with spin–orbit coupling rest on a further run, with no atom moved. All the others leave it out.", "The hull is built from a list of measured and predicted phases of these elements, in the same method. Most of those were relaxed by a learned potential and then loosely by DFT, which in a few left the potential's cell as it was.", "In our tests the cohesive energies of 22 transition metals missed by 0.4 eV per atom on average, and a compound carries its elements' errors in proportion.", "The states at the Fermi level are averaged over about 0.1 eV.", "A label such as Zr1 counts that element's sites, in the structure's order.", "The formation energy is relative to ω-Zr (lower in r²SCAN than its usual form), bcc Ta and hcp Zn.", "Our list of phases has no other structure of this formula, so none was compared."], "values": {"formation_energy_eV_per_atom": -0.221, "energy_above_hull_meV_per_atom": 48, "cohesive_energy_eV_per_atom": 4.34, "band_gap_eV": 0.0, "states_at_fermi_level_per_eV_per_atom": 0.96, "unenhanced_sommerfeld_coefficient_mJ_per_K2_per_mol_of_atoms": 2.26, "density_g_per_cm3": 7.77, "volume_Å3_per_atom": 18.78, "magnetic_order": "none", "formation_energy_with_spin_orbit_eV_per_atom": -0.221, "band_gap_with_spin_orbit_eV": 0.0, "states_at_fermi_level_with_spin_orbit_per_eV_per_atom": 0.97, "dimensions_of_bonding": 3, "is_polar": false, "nearest_neighbours_Å": {"Zr–Zn": 2.85, "Zr–Ta": 2.91}, "neighbours": {"Zr1": "6 Zn (2 at 2.85, 2 at 2.89 and 2 at 2.90 Å), 2 Ta at 2.91 Å and 6 Zr (1 at 3.30 and 5 at 3.36 Å)", "Zr2": "7 Zn (1 at 2.89, 5 at 2.90 and 1 at 2.95 Å), 1 Ta at 2.91 Å and 6 Zr at 3.32 to 3.36 Å", "Ta": "8 Zr at 2.91 Å and 6 Zn (4 at 3.31 and 2 at 3.33 Å)", "Zn1": "8 Zr (4 at 2.89 and 4 at 2.90 Å) and 2 Ta at 3.33 Å", "Zn2": "8 Zr (2 at 2.85, 4 at 2.90 and 2 at 2.95 Å), 2 Ta at 3.31 Å and 4 Zn (2 at 3.33 and 2 at 3.40 Å)", "Zn3": "8 Zr (2 at 2.89 and 6 at 2.90 Å) and 6 Zn (2 at 3.33, 2 at 3.37 and 2 at 3.40 Å)"}, "lowest_mixture_of_other_formulas": [{"formula": "ZrZn", "space_group": "Pm-3m", "share_of_atoms": 0.833, "formation_energy_eV_per_atom": -0.322, "structure_is_from": "the Materials Project"}, {"formula": "Ta", "space_group": "P-42_1m", "share_of_atoms": 0.083, "formation_energy_eV_per_atom": -0.01, "lies_below_the_elements_reference": true, "structure_is_from": "the Materials Project"}, {"formula": "Zr", "share_of_atoms": 0.083}], "energy_above_that_mixture_meV_per_atom": 48}, "structure": {"cell": {"a": 4.752, "b": 6.657, "c": 14.248}, "sites": [["Zr", "4g", 0, 0.2524, 0], ["Zr", "8l", 0, 0.2497, 0.3329], ["Ta", "2b", 0, 0.5, 0.5], ["Zn", "2c", 0.5, 0.5, 0], ["Zn", "4i", 0, 0, 0.162], ["Zn", "4j", 0.5, 0, 0.3324]], "relaxed_in": "r²SCAN", "before_relaxation": {"source": "a calculated one from the Alexandria database", "space_group": "Immm", "cell": {"a": 4.765, "b": 6.717, "c": 14.283}, "sites": [["Zr", "4g", 0, 0.252, 0], ["Zr", "8l", 0, 0.2499, 0.333], ["Ta", "2b", 0, 0.5, 0.5], ["Zn", "2c", 0.5, 0.5, 0], ["Zn", "4i", 0, 0, 0.1629], ["Zn", "4j", 0.5, 0, 0.3324]]}}, "notes_on_the_results": {"notes": ["No lower state came from starting with parallel or opposed spins."]}, "run_times": {"relaxation_and_ground_state": ["The learned potential PET-MAD, first guess at the structure, which DFT may not use (12 atoms): 12 s on 4 vCPUs (AMD EPYC).", "r²SCAN single point, 9 runs (12 atoms): from 10 s (144 k-points, light settings) to 37 s (144 k-points, spin-polarised, light settings) on 4 vCPUs (AMD EPYC), summing to 3.8 min.", "r²SCAN single point (12 atoms, 432 k-points): 6 s on 16 vCPUs (AMD EPYC).", "r²SCAN relaxation (12 atoms, 200 k-points, 5 steps): 13 s on 16 vCPUs (AMD EPYC).", "r²SCAN single point with band energies (12 atoms, 192 k-points, bands at 175 k-points): 15 s on 16 vCPUs (AMD EPYC).", "r²SCAN single point with density of states (12 atoms, 72 k-points, 576-point k-mesh for the density of states): 10 s on 16 vCPUs (AMD EPYC).", "r²SCAN+SOC single point with density of states (12 atoms, 72 k-points, 576-point k-mesh for the density of states): 28 s on 16 vCPUs (AMD EPYC).", "Together these used 35 vCPU-minutes."]}}